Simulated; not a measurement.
{"formula": "HgCdO2", "space_group": "C2/m", "property": "point defect", "of": {"defect": "O vacancy"}, "method": {"name": "r²SCAN supercell at one k-point, searched from several starting structures in PBEsol, corrected for its size, and set against HSE06's band edges, with the energies of the states that are stable or nearly so from a larger supercell of 128 atoms", "program": "VASP 6.6.1, with our DFT code for the band edges and the permittivity, and pydefect 0.10.1 for the correction", "known_error": "Seven anion vacancies' levels were 0.6 eV from measured ones on average; formation energies were 0.5 eV off for Schottky and Frenkel pairs, nearly all in halides, and a like calculation of neutral oxygen vacancies was 0.8 eV off; those tests had no larger supercell."}, "notes": ["Charges from +2 to 0 were calculated, in a supercell of 64 atoms whose images lie 10.5 Å apart. There, at one mean-value k-point, away from Γ, VASP relaxed six defect structures with PBEsol, and then, with r²SCAN, the best at each charge that the defect held. A relaxation stops, often at its first step in the second functional, once it is predicted to gain under 4 meV more in the first or 8 meV in the second, and that gain is counted. One that runs out of steps may have up to 50 meV left. The size correction (after Kumagai and Oba) uses a static permittivity of 7.7 to 10.9 by axis.", "The remaining notes are on the crystal's structure and ground state.", "The gap of an oxide of Zn, Cd, In or tetravalent Sn in r²SCAN is often half the real one."], "caution": "Some of these results are doubtful; see the notes after them.", "structure": {"cell": {"a": 6.036, "b": 3.473, "c": 6.241, "beta": 99.71}, "sites": [["Hg", "2a", 0, 0, 0], ["Cd", "2d", 0, 0.5, 0.5], ["O", "4i", 0.1336, 0, 0.3123]], "relaxed_in": "r²SCAN", "starting_structure": "a calculated one from the Materials Project"}, "values": {"host_band_gap_eV": 1.93, "stable_charges": [1, 0], "further_charges_may_be_stable": true, "transition_levels": [{"charges": "+1/0", "above_valence_band_eV": 0.71, "below_conduction_band_eV": 1.22}], "formation_energy_with_fermi_level_at_valence_band_top_eV": {"+1": 0.1, "0": 0.81}, "formation_energy_with_fermi_level_in_mid_gap_eV": 0.81, "growth_for_these_energies": {"chemical_potentials_from_elements_at_0_K_eV": {"O": -0.9}, "in_equilibrium_with": ["elemental Hg", "solid CdO from the Materials Project"]}, "unpaired_electrons": {"+1": 1, "0": 0}, "capture_of_a_carrier": {"charge_before": 1, "captures": "electron", "zero_phonon_line_eV": 1.22, "relaxation_energy_eV": 0.29, "mean_phonon_energy_meV": 32, "huang_rhys_factor": 9.0, "classical_barrier_to_nonradiative_capture_eV": 0.76, "emission_peak_if_radiative_eV": 0.93, "emission_width_at_300_K_eV": 0.3}}, "ground_state": {"method": "r²SCAN", "program": "our DFT code", "energy_above_hull_meV_per_atom": 0, "magnetic_order": "none"}, "notes_on_the_results": {"notes": ["The perfect crystal gains by a distortion that a defect or a carrier set off in another calculation, so it is probably unstable at 0 K, and these numbers are for the undistorted form.", "Aligned by the mean electrostatic potential, HSE06's valence-band top lies 0.70 eV below r²SCAN's, and its conduction-band bottom 0.30 eV above r²SCAN's, whose gap is 0.93 eV with the supercell's settings. These values leave out spin–orbit coupling, which widens the ground state's gap by 0.04 eV. Unless it is said below, a deep level stays put while those edges move, so its depth changes by that edge's shift.", "With r²SCAN, VASP also relaxed the states that are stable or nearly so in a larger supercell, of 128 atoms whose images lie 13.9 Å apart, and corrected them likewise. That changed their energies by −0.01 eV at +1 and +0.04 eV at 0. The results include those changes, while the structures, the relaxation that follows a capture and any other state's energy are the first cell's. Counting from the valence-band top, the first cell alone gave (+1/0) at 0.67 eV.", "At a charge of +1, with one unpaired electron and 62% of the atoms' spin on one O and one Hg, its nearest Hg (at first 1.98 Å away) moves about 0.3 Å inwards, and its 3 nearest Cd (at first 2.32 Å away) move about 0.1 Å outwards. At a charge of 0, its nearest Hg (at first 1.98 Å away) moves about 0.45 Å inwards, and its 3 nearest Cd (at first 2.32 Å away) move about 0.05 Å outwards.", "By these energies the crystal can't form from O₂ at 1000 K and 1 bar (−1.10 eV for O), so the growth that needs the least of that gas is taken, whether or not it is the best.", "At a charge of +1 the defect can capture an electron from the conduction-band bottom, which frees 1.22 eV. The atoms then move, by 3.0 amu^½ Å in mass-weighted distance, and give 0.29 eV to phonons, so the emission peaks at 0.93 eV. Of that relaxation, 0.13 eV is the correction for the cell's size, mostly for the ions' polarisation beyond it. The motion and its forces are only those within the cell. By the forces that set off that motion, the phonons' mean energy is 32 meV, and so the Huang–Rhys factor is 9.0. That makes the band 0.23 eV wide at half its height in the cold, and 0.30 eV at 300 K. The two states' parabolas cross 0.76 eV up, which is the classical barrier to capture without light. Any error in HSE06's gap passes into these energies. Stiff modes rule the phonons' mean energy, so the Huang–Rhys factor is a lower bound. In our tests in GaN, this method's emission peaks were 0.15 to 0.9 eV too low.", "No run was made at a negative charge, since the search stops where PBEsol shows no level of the defect's own for more electrons, so such a state isn't ruled out."]}, "run_times": {"this_property": ["Our DFT code, r²SCAN single point (4 atoms, 147 k-points): 7 s on 4 vCPUs (AMD EPYC).", "Our DFT code, HSE06 single point (4 atoms, 256 k-points): 23 s on 16 vCPUs (AMD EPYC).", "Our DFT code, r²SCAN single point with band energies (4 atoms, 288 k-points, bands at 4 k-points): 6 s on 4 vCPUs (AMD EPYC).", "Our DFT code, r²SCAN DFPT Γ-point phonons, permittivity and Born charges with their ground state (4 atoms, 324 k-points, further k-points of its own for the field's response): 33 s on 16 vCPUs (Intel Xeon).", "pydefect, finite-size charge corrections, 6 runs: 2 to 3 s each on 4 vCPUs, summing to 14 s.", "Its runs, timed or not, include those on the perfect crystal, and any on an element, but not those behind its hull of competing phases."]}}